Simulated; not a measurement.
{"formula": "V8Cr", "space_group": "I4/mmm", "property": "plasma frequency and Fermi velocity", "method": {"name": "r²SCAN", "program": "The DFT code and BoltzTraP2 26.3.1", "known_error": "In our tests on 28 metals, its plasma frequencies missed the measured ones by 13% in the median and were mostly too high, most of all in the magnets Fe and FeSn, at 1.7 and 2.6 times the measured."}, "notes": ["BoltzTraP2 interpolated the bands from 13567 irreducible k-points. The sums over the Fermi surface are at 300 K, without spin–orbit coupling, averaged over magnetic domains. The plasma frequency is Drude's, unscreened. All electrons are taken to have one mean free path λ, which isn't calculated. Correlations that make electrons heavier are left out.", "These are the figures of the magnetic order that is given, and can change much with that order.", "The remaining notes are on the crystal's structure and ground state.", "r²SCAN puts the magnetic metals Cr, Fe and Co too low in energy beside many of their compounds, so one that has been made can seem unstable, most of all where that element is among its competing phases."], "caution": "The crystal's structure or ground state is in some doubt; see the notes after the results.", "values": {"plasma_frequency_eV": 4.48, "rms_fermi_velocity_1e5_m_per_s": 2.82, "resistivity_times_mean_free_path_1e-16_ohm_m2": 7.47, "lowest_plasma_frequency_eV": 3.76, "highest_plasma_frequency_eV": 5.66, "resistivity_times_mean_free_path_along_best_axis_1e-16_ohm_m2": 4.72, "resistivity_times_mean_free_path_along_worst_axis_1e-16_ohm_m2": 10.5}, "structure": {"cell": {"a": 8.938, "c": 2.962}, "sites": [["V", "8h", 0.338, 0.338, 0], ["V", "8i", 0.3332, 0, 0], ["Cr", "2a", 0, 0, 0]], "relaxed_in": "r²SCAN", "starting_structure": "a calculated one from the Alexandria database"}, "ground_state": {"method": "r²SCAN", "program": "dft", "energy_above_hull_meV_per_atom": 10, "magnetic_order": "antiferromagnetic"}, "notes_on_the_results": {"notes": ["The plasma frequency is 3.76 eV in the ab plane and 5.66 along c, with a root mean square of 4.48.", "The resistivity times λ is 10.5 × 10⁻¹⁶ Ω m² in the ab plane and 4.72 along c, with a harmonic mean of 7.47.", "The remaining notes are on the crystal's structure and ground state.", "DFT often gives a metal weak moments that the real one lacks, so this one's may not be real.", "In its magnetic order, a distortion strains the crystal by up to 2.1% and shifts atoms by up to 0.02 Å, which is averaged out in the structure that is given."]}, "run_times": {"this_property": ["r²SCAN single point with band energies, 61 runs (18 atoms, 384 k-points, spin-polarised): from 43 s (bands at 93 k-points) to 1.7 min (bands at 393 k-points) on 16 vCPUs (AMD EPYC), summing to 77 min.", "BoltzTraP2, band interpolation and Boltzmann transport, 4 runs (18 atoms, 38 bands): from 8 s (93 irreducible k-points) to 30 s (1,845 irreducible k-points) on 4 vCPUs, summing to 64 s.", "BoltzTraP2, band interpolation and Boltzmann transport, 2 runs (18 atoms, 38 bands): 73 s (5,114 irreducible k-points) and 12 min (13,567 irreducible k-points) on 32 vCPUs.", "Together these used 28 vCPU-hours."]}}